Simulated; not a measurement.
{"material": "amorphous Sr₀.₈Al₀.₂O₁.₁ on Si₃Ge", "family": "amorphous insulators on silicon, germanium and other cubic channels", "design": {"channel": "Si3Ge", "host": "Sr", "guest": "Al", "share": 0.2, "nitrogen": 0}, "what": "one periodic stack of amorphous Sr₀.₈Al₀.₂O₁.₁ and Si₃Ge(001), with two interfaces", "formula": "Al12Sr48Ge24O82Si64", "method": "A stack is periodic, with two abrupt interfaces on Si₃Ge(001), and has no native oxide, interlayer, hydrogen or fixed charge. The insulator has just enough extra anions to take the electrons of the faces' cut bonds. The channel is an unstrained, ordered cell of eight atoms, and not a random alloy. The insulator was melted and quenched between the faces by the learned potential PET-MAD, with every mass set to 25 u, under restraints that keep the channel whole, its back bonds free of anions, the anions apart and the film unpolarised. Then r²SCAN relaxed it for up to about eight steps at one k-point, with the channel's inner planes held, and lined up the two sides by the potentials at their atoms. The insulator's edges are medians over 6 cells of the glass alone, which PET-MAD quenched and r²SCAN relaxed. They are from PBE0 with 1/ε∞ of exact exchange, in one snapshot of PET-MAD's zero-point and 300 K vibrations. The channel's edges are HSE06's at r²SCAN's lattice, with the valence edge raised as spin–orbit coupling raises r²SCAN's. The code is our DFT code, but for the channel's lattice and spin–orbit shift and the glass's ε∞, which are VASP's.", "check_against_measurements": {"summary": "This method failed its check, against internal photoemission from one group on 12 channels and photoemission from seven groups on silicon. Between channels, a change in the insulator's conduction edge over the channel's valence edge was 0.68 eV off (root mean square), where 0.5 was allowed and predicting no change gives 0.70. A change of insulator was 0.69 eV off for electrons, against 0.64, and 0.87 for holes, against 0.92. Without silica, both were about twice as far off as predicting no change. Against internal photoemission, the conduction edges of insulators other than silica lay 0.5 eV too low on silicon, on average, and 0.5 eV too high on germanium. Barriers for holes were 0.7 eV too high on average, and Al₂O₃'s and HfO₂'s on silicon 0.9 to 2.3 eV too high. Nine of the alloy channels weren't compared, SiGe among them. The channel's gap, which the barrier for electrons subtracts, is unchecked, as are the density, the permittivity and the bonds.", "properties": {}}, "caveats": ["The potential feels no long-range field, and it sets where the ions near the interface end up, and so the interface's dipole. Melting eight pairs again in r²SCAN moved their mean barriers by up to 0.7 eV, and the standard errors leave that out.", "A stack has a gap if r²SCAN gives it over 0.3 eV at its one k-point. The others are averaged in, and the mean is unsound if they are the majority.", "By our own rule, a cell is partly crystallised if its cations' strongest Bragg peak is over half a perfect crystal's. Glassy ones have 0.15 to 0.4 of it, and some lie between.", "The hybrid's gaps of these glasses can miss those of real films by about 2 eV either way. Silica's is 9.9 eV against a measured 8.9 (Afanas'ev and Stesmans, 2000)."], "this_stack": {"electron_barrier_ev": 1.558, "hole_barrier_ev": 2.498, "r2scan_gap_at_one_k_point_ev": 1.04}, "mean_of_all_stacks": {"electron_barrier_ev": 1.481, "hole_barrier_ev": 2.576, "percent_with_a_gap": 100.0}, "partly_crystallised": false, "strongest_bragg_peak_of_the_cations": 0.283, "mean_atom_of_the_channel_faces": {"bonds_to_insulator_anions": 2.0, "bonds_to_insulator_cations": 0.0, "bonds_along_the_face": 0.0, "share_with_under_four_bonds": 0.0}, "largest_force_left_ev_angstrom": 0.093, "quench_ps": 14.1, "structure_from_learned_potential": {"lattice_angstrom": [[10.99, 0.0, 0.0], [0.0, 10.99, 0.0], [0.0, 0.0, 36.807]], "sites_fractional": [["Si", 0.0257, 0.0283, 0.3781], ["Si", 0.2358, 0.2338, 0.3759], ["Si", 0.9816, 0.4803, 0.3747], ["Si", 0.2804, 0.7716, 0.3756], ["Si", 0.4871, 0.9841, 0.3711], ["Si", 0.7809, 0.2709, 0.3762], ["Si", 0.5255, 0.5213, 0.3781], ["Si", 0.7375, 0.7217, 0.373], ["Ge", 0.124, 0.3714, 0.3381], ["Si", 0.3777, 0.13, 0.3372], ["Ge", 0.1237, 0.8735, 0.3402], ["Si", 0.3852, 0.6271, 0.339], ["Ge", 0.6273, 0.3733, 0.3399], ["Si", 0.8859, 0.1309, 0.3384], ["Ge", 0.6285, 0.8684, 0.3367], ["Si", 0.8771, 0.6186, 0.3358], ["Si", 0.002, 0.2506, 0.2984], ["Ge", 0.2501, 0.0009, 0.2996], ["Si", 0.0002, 0.7497, 0.3], ["Ge", 0.2534, 0.5024, 0.3008], ["Si", 0.502, 0.2523, 0.2998], ["Ge", 0.7555, 0.0033, 0.3003], ["Si", 0.5002, 0.7489, 0.2984], ["Ge", 0.7486, 0.4977, 0.2984], ["Si", 0.1236, 0.1264, 0.2613], ["Si", 0.3764, 0.3736, 0.2613], ["Si", 0.1236, 0.6264, 0.2613], ["Si", 0.3764, 0.8736, 0.2613], ["Si", 0.6236, 0.1264, 0.2613], ["Si", 0.8764, 0.3736, 0.2613], ["Si", 0.6236, 0.6264, 0.2613], ["Si", 0.8764, 0.8736, 0.2613], ["Si", 0.9986, 0.0014, 0.2248], ["Si", 0.2514, 0.2486, 0.2248], ["Si", 0.9986, 0.5014, 0.2248], ["Si", 0.2514, 0.7486, 0.2248], ["Si", 0.4986, 0.0014, 0.2248], ["Si", 0.7514, 0.2486, 0.2248], ["Si", 0.4986, 0.5014, 0.2248], ["Si", 0.7514, 0.7486, 0.2248], ["Ge", 0.1236, 0.3736, 0.1874], ["Si", 0.3764, 0.1264, 0.1874], ["Ge", 0.1236, 0.8736, 0.1874], ["Si", 0.3764, 0.6264, 0.1874], ["Ge", 0.6236, 0.3736, 0.1874], ["Si", 0.8764, 0.1264, 0.1874], ["Ge", 0.6236, 0.8736, 0.1874], ["Si", 0.8764, 0.6264, 0.1874], ["Si", 0.9986, 0.2486, 0.1493], ["Ge", 0.2514, 0.0014, 0.1493], ["Si", 0.9986, 0.7486, 0.1493], ["Ge", 0.2514, 0.5014, 0.1493], ["Si", 0.4986, 0.2486, 0.1493], ["Ge", 0.7514, 0.0014, 0.1493], ["Si", 0.4986, 0.7486, 0.1493], ["Ge", 0.7514, 0.5014, 0.1493], ["Si", 0.1236, 0.1264, 0.112], ["Si", 0.3764, 0.3736, 0.112], ["Si", 0.1236, 0.6264, 0.112], ["Si", 0.3764, 0.8736, 0.112], ["Si", 0.6236, 0.1264, 0.112], ["Si", 0.8764, 0.3736, 0.112], ["Si", 0.6236, 0.6264, 0.112], ["Si", 0.8764, 0.8736, 0.112], ["Si", 0.9949, 0.0077, 0.0748], ["Si", 0.2519, 0.2461, 0.0744], ["Si", 0.9991, 0.5, 0.0746], ["Si", 0.2482, 0.7517, 0.0741], ["Si", 0.4975, 0.0032, 0.0748], ["Si", 0.7522, 0.2506, 0.0737], ["Si", 0.4921, 0.5101, 0.0768], ["Si", 0.7469, 0.7534, 0.0778], ["Ge", 0.1207, 0.367, 0.0367], ["Si", 0.3798, 0.1249, 0.0355], ["Ge", 0.1147, 0.8761, 0.038], ["Si", 0.3782, 0.6346, 0.0361], ["Ge", 0.6168, 0.3834, 0.0419], ["Si", 0.8832, 0.1352, 0.0335], ["Ge", 0.6276, 0.8786, 0.0391], ["Si", 0.8696, 0.6339, 0.0419], ["Si", 0.0286, 0.2298, 0.9928], ["Ge", 0.2347, 0.0073, 0.9979], ["Si", 0.9684, 0.7669, 0.0035], ["Ge", 0.2687, 0.4802, 0.0012], ["Si", 0.4897, 0.2749, 0.003], ["Ge", 0.7694, 0.9861, 0.9989], ["Si", 0.5226, 0.7466, 0.9999], ["Ge", 0.7273, 0.5281, 0.0046], ["O", 0.2032, 0.6677, 0.8918], ["O", 0.3955, 0.0973, 0.4749], ["Sr", 0.9789, 0.7767, 0.7366], ["O", 0.9938, 0.5761, 0.5523], ["O", 0.8662, 0.7178, 0.607], ["O", 0.5686, 0.8448, 0.6525], ["Sr", 0.3622, 0.7146, 0.6622], ["Al", 0.5378, 0.7287, 0.5084], ["Sr", 0.8499, 0.0896, 0.7206], ["O", 0.6131, 0.6389, 0.984], ["O", 0.4428, 0.7236, 0.7237], ["O", 0.1393, 0.7347, 0.6592], ["O", 0.2465, 0.7354, 0.4174], ["Sr", 0.0977, 0.7455, 0.5933], ["Sr", 0.6329, 0.4178, 0.9216], ["O", 0.0333, 0.6921, 0.9725], ["Sr", 0.1864, 0.1495, 0.4604], ["Sr", 0.3946, 0.8994, 0.7642], ["O", 0.4342, 0.8571, 0.8908], ["Al", 0.5165, 0.8741, 0.8468], ["O", 0.226, 0.175, 0.8705], ["O", 0.2186, 0.3087, 0.6012], ["Al", 0.1134, 0.0802, 0.8514], ["O", 0.6185, 0.6099, 0.888], ["O", 0.2625, 0.9354, 0.9543], ["Sr", 0.4716, 0.5395, 0.8339], ["O", 0.1031, 0.4246, 0.8859], ["O", 0.7959, 0.6095, 0.8228], ["Sr", 0.5575, 0.4565, 0.5262], ["O", 0.7329, 0.2089, 0.4132], ["Sr", 0.5478, 0.8483, 0.589], ["O", 0.3938, 0.4803, 0.6666], ["O", 0.2769, 0.2356, 0.7383], ["Sr", 0.0775, 0.8234, 0.9221], ["Sr", 0.0038, 0.5301, 0.8336], ["O", 0.0449, 0.978, 0.6011], ["Al", 0.7695, 0.5931, 0.87], ["O", 0.6892, 0.4195, 0.4805], ["Al", 0.3268, 0.7125, 0.5377], ["O", 0.5851, 0.2396, 0.9715], ["Sr", 0.8919, 0.8294, 0.8363], ["O", 0.0358, 0.1506, 0.766], ["Sr", 0.2526, 0.5121, 0.4381], ["O", 0.7512, 0.0964, 0.4912], ["Sr", 0.9411, 0.2516, 0.6369], ["O", 0.078, 0.8043, 0.7944], ["Sr", 0.7415, 0.6165, 0.4576], ["O", 0.2217, 0.5131, 0.9576], ["O", 0.1409, 0.4964, 0.4931], ["Sr", 0.4494, 0.1779, 0.8613], ["Sr", 0.6479, 0.3936, 0.666], ["O", 0.5895, 0.0057, 0.7372], ["O", 0.5956, 0.4022, 0.7301], ["O", 0.2812, 0.2872, 0.4147], ["O", 0.4906, 0.0121, 0.8216], ["O", 0.8198, 0.6385, 0.7228], ["Sr", 0.4074, 0.8907, 0.4509], ["O", 0.9838, 0.1745, 0.8378], ["Sr", 0.8302, 0.9221, 0.6271], ["Al", 0.1465, 0.1426, 0.7317], ["Sr", 0.2182, 0.3046, 0.806], ["O", 0.7864, 0.4723, 0.9649], ["Al", 0.0707, 0.9713, 0.7802], ["O", 0.676, 0.8807, 0.8545], ["O", 0.9024, 0.9505, 0.7758], ["O", 0.4419, 0.3295, 0.8113], ["Al", 0.6112, 0.1296, 0.9373], ["O", 0.4882, 0.0662, 0.5824], ["Sr", 0.2583, 0.2816, 0.6693], ["Sr", 0.4139, 0.5127, 0.731], ["Sr", 0.082, 0.3633, 0.5459], ["O", 0.4164, 0.618, 0.5069], ["Sr", 0.748, 0.9836, 0.4349], ["Al", 0.935, 0.233, 0.7946], ["Sr", 0.1186, 0.9572, 0.6676], ["O", 0.379, 0.8844, 0.3829], ["O", 0.444, 0.765, 0.8188], ["O", 0.0676, 0.176, 0.6903], ["Al", 0.0647, 0.6224, 0.511], ["O", 0.8795, 0.3785, 0.39], ["O", 0.4692, 0.4683, 0.4148], ["Sr", 0.5214, 0.2273, 0.7608], ["Sr", 0.8874, 0.2481, 0.8924], ["Sr", 0.5607, 0.0321, 0.519], ["Sr", 0.6656, 0.1929, 0.5904], ["Sr", 0.7811, 0.4747, 0.7648], ["Sr", 0.6914, 0.807, 0.9169], ["Sr", 0.5105, 0.2424, 0.4326], ["O", 0.7225, 0.1703, 0.6544], ["O", 0.8019, 0.7725, 0.4094], ["O", 0.9762, 0.9832, 0.417], ["O", 0.1387, 0.1239, 0.3892], ["Sr", 0.8095, 0.4988, 0.5846], ["O", 0.5395, 0.0254, 0.4101], ["Sr", 0.2341, 0.8, 0.8387], ["O", 0.0446, 0.545, 0.4087], ["O", 0.6003, 0.8032, 0.4712], ["O", 0.4818, 0.8195, 0.9629], ["O", 0.4655, 0.0752, 0.9285], ["Sr", 0.7004, 0.0198, 0.7984], ["O", 0.0421, 0.2025, 0.5025], ["O", 0.8227, 0.4493, 0.8844], ["Al", 0.4075, 0.9311, 0.9325], ["O", 0.2375, 0.5319, 0.8272], ["O", 0.5899, 0.4032, 0.5908], ["Sr", 0.6554, 0.7918, 0.7112], ["O", 0.6641, 0.2097, 0.9001], ["O", 0.4351, 0.8362, 0.5283], ["O", 0.3408, 0.6817, 0.5849], ["O", 0.8756, 0.8672, 0.9836], ["Sr", 0.3874, 0.6389, 0.9264], ["O", 0.8729, 0.7004, 0.8922], ["O", 0.8912, 0.9026, 0.6892], ["O", 0.7095, 0.0151, 0.9548], ["O", 0.3119, 0.0756, 0.6552], ["Sr", 0.2281, 0.2951, 0.9256], ["O", 0.0528, 0.9507, 0.8728], ["Sr", 0.2733, 0.0952, 0.5919], ["Sr", 0.8357, 0.7684, 0.5425], ["O", 0.782, 0.2154, 0.7801], ["O", 0.1827, 0.0218, 0.8117], ["Sr", 0.9146, 0.0832, 0.542], ["O", 0.1371, 0.131, 0.9824], ["O", 0.8499, 0.4422, 0.6461], ["O", 0.9786, 0.3852, 0.7901], ["O", 0.6372, 0.6194, 0.3891], ["O", 0.9463, 0.6958, 0.4852], ["Sr", 0.8453, 0.2787, 0.47], ["Sr", 0.9283, 0.6324, 0.6645], ["Al", 0.228, 0.5159, 0.8747], ["O", 0.7364, 0.9547, 0.5663], ["O", 0.3702, 0.4568, 0.8911], ["O", 0.8802, 0.2733, 0.574], ["Sr", 0.0183, 0.7585, 0.4265], ["O", 0.651, 0.6594, 0.5347], ["O", 0.156, 0.977, 0.7367], ["Sr", 0.5247, 0.0461, 0.6688], ["Sr", 0.9811, 0.518, 0.9348], ["Sr", 0.3789, 0.4635, 0.6028], ["O", 0.9959, 0.2888, 0.9543], ["O", 0.384, 0.3633, 0.9855], ["O", 0.175, 0.7354, 0.5259]]}, "structure_after_r2scan": {"lattice_angstrom": [[10.99, 0.0, 0.0], [0.0, 10.99, 0.0], [0.0, 0.0, 36.807]], "sites_fractional": [["Si", 0.0247, 0.0274, 0.3772], ["Si", 0.2334, 0.2313, 0.3751], ["Si", 0.9823, 0.4811, 0.3734], ["Si", 0.276, 0.7732, 0.3743], ["Si", 0.4831, 0.986, 0.3698], ["Si", 0.7834, 0.2704, 0.3751], ["Si", 0.5212, 0.5207, 0.3756], ["Si", 0.7371, 0.7198, 0.3716], ["Ge", 0.1225, 0.3689, 0.3373], ["Si", 0.375, 0.13, 0.336], ["Ge", 0.1214, 0.8741, 0.3393], ["Si", 0.3809, 0.6279, 0.3381], ["Ge", 0.6252, 0.3699, 0.3395], ["Si", 0.8881, 0.1322, 0.3375], ["Ge", 0.6285, 0.8709, 0.3369], ["Si", 0.8779, 0.6195, 0.3348], ["Si", 0.0021, 0.2504, 0.2973], ["Ge", 0.2491, 0.0002, 0.2989], ["Si", 0.9996, 0.7497, 0.2992], ["Ge", 0.252, 0.5014, 0.3001], ["Si", 0.5008, 0.251, 0.2991], ["Ge", 0.7561, 0.0042, 0.3], ["Si", 0.5002, 0.7496, 0.2984], ["Ge", 0.7479, 0.4968, 0.2983], ["Si", 0.1236, 0.1264, 0.2613], ["Si", 0.3764, 0.3736, 0.2613], ["Si", 0.1236, 0.6264, 0.2613], ["Si", 0.3764, 0.8736, 0.2613], ["Si", 0.6236, 0.1264, 0.2613], ["Si", 0.8764, 0.3736, 0.2613], ["Si", 0.6236, 0.6264, 0.2613], ["Si", 0.8764, 0.8736, 0.2613], ["Si", 0.9986, 0.0014, 0.2248], ["Si", 0.2514, 0.2486, 0.2248], ["Si", 0.9986, 0.5014, 0.2248], ["Si", 0.2514, 0.7486, 0.2248], ["Si", 0.4986, 0.0014, 0.2248], ["Si", 0.7514, 0.2486, 0.2248], ["Si", 0.4986, 0.5014, 0.2248], ["Si", 0.7514, 0.7486, 0.2248], ["Ge", 0.1236, 0.3736, 0.1874], ["Si", 0.3764, 0.1264, 0.1874], ["Ge", 0.1236, 0.8736, 0.1874], ["Si", 0.3764, 0.6264, 0.1874], ["Ge", 0.6236, 0.3736, 0.1874], ["Si", 0.8764, 0.1264, 0.1874], ["Ge", 0.6236, 0.8736, 0.1874], ["Si", 0.8764, 0.6264, 0.1874], ["Si", 0.9986, 0.2486, 0.1493], ["Ge", 0.2514, 0.0014, 0.1493], ["Si", 0.9986, 0.7486, 0.1493], ["Ge", 0.2514, 0.5014, 0.1493], ["Si", 0.4986, 0.2486, 0.1493], ["Ge", 0.7514, 0.0014, 0.1493], ["Si", 0.4986, 0.7486, 0.1493], ["Ge", 0.7514, 0.5014, 0.1493], ["Si", 0.1236, 0.1264, 0.112], ["Si", 0.3764, 0.3736, 0.112], ["Si", 0.1236, 0.6264, 0.112], ["Si", 0.3764, 0.8736, 0.112], ["Si", 0.6236, 0.1264, 0.112], ["Si", 0.8764, 0.3736, 0.112], ["Si", 0.6236, 0.6264, 0.112], ["Si", 0.8764, 0.8736, 0.112], ["Si", 0.9964, 0.0046, 0.0746], ["Si", 0.2506, 0.2461, 0.0745], ["Si", 0.9998, 0.4985, 0.0747], ["Si", 0.2492, 0.7496, 0.0739], ["Si", 0.4983, 0.0014, 0.0748], ["Si", 0.7527, 0.2492, 0.0737], ["Si", 0.4946, 0.5066, 0.0763], ["Si", 0.7472, 0.7521, 0.0774], ["Ge", 0.1187, 0.3647, 0.0361], ["Si", 0.3778, 0.1228, 0.036], ["Ge", 0.1136, 0.8702, 0.0376], ["Si", 0.3758, 0.6282, 0.0356], ["Ge", 0.6172, 0.378, 0.0407], ["Si", 0.8804, 0.1297, 0.0335], ["Ge", 0.6233, 0.8734, 0.0383], ["Si", 0.869, 0.6286, 0.0418], ["Si", 0.0248, 0.2247, 0.9933], ["Ge", 0.232, 0.0057, 0.9991], ["Si", 0.9668, 0.7603, 0.0028], ["Ge", 0.2677, 0.4739, 0.9999], ["Si", 0.4871, 0.2689, 0.0022], ["Ge", 0.7677, 0.9786, 0.9989], ["Si", 0.5198, 0.7373, 0.9996], ["Ge", 0.7278, 0.5235, 0.0037], ["O", 0.1904, 0.646, 0.8898], ["O", 0.3897, 0.1121, 0.4763], ["Sr", 0.9582, 0.7513, 0.7354], ["O", 0.9718, 0.5406, 0.5488], ["O", 0.844, 0.6842, 0.6031], ["O", 0.5359, 0.8102, 0.6499], ["Sr", 0.3419, 0.684, 0.6633], ["Al", 0.5104, 0.7134, 0.4998], ["Sr", 0.8252, 0.054, 0.7199], ["O", 0.6155, 0.6348, 0.9834], ["O", 0.4201, 0.6917, 0.724], ["O", 0.1186, 0.7042, 0.6552], ["O", 0.2399, 0.7412, 0.4162], ["Sr", 0.0784, 0.7122, 0.589], ["Sr", 0.6299, 0.4006, 0.9219], ["O", 0.0273, 0.6869, 0.9705], ["Sr", 0.188, 0.1931, 0.4649], ["Sr", 0.38, 0.8723, 0.7644], ["O", 0.4106, 0.8389, 0.8908], ["Al", 0.499, 0.8511, 0.8481], ["O", 0.2098, 0.1527, 0.8693], ["O", 0.2058, 0.2827, 0.5985], ["Al", 0.0997, 0.057, 0.8493], ["O", 0.6029, 0.5901, 0.8873], ["O", 0.2608, 0.9337, 0.9555], ["Sr", 0.4566, 0.5155, 0.8327], ["O", 0.0885, 0.4033, 0.8848], ["O", 0.7796, 0.5917, 0.8213], ["Sr", 0.5293, 0.4364, 0.5206], ["O", 0.7382, 0.2022, 0.4114], ["Sr", 0.5173, 0.8219, 0.5852], ["O", 0.3813, 0.4492, 0.6657], ["O", 0.2432, 0.2184, 0.7348], ["Sr", 0.0914, 0.817, 0.9229], ["Sr", 0.9842, 0.5014, 0.8324], ["O", 0.0208, 0.9392, 0.5971], ["Al", 0.753, 0.5757, 0.8685], ["O", 0.6602, 0.3847, 0.4749], ["Al", 0.3019, 0.6858, 0.5303], ["O", 0.5771, 0.2259, 0.9701], ["Sr", 0.8826, 0.8075, 0.8369], ["O", 0.0083, 0.123, 0.7635], ["Sr", 0.2571, 0.5191, 0.4385], ["O", 0.7424, 0.0728, 0.4893], ["Sr", 0.9025, 0.2235, 0.6385], ["O", 0.0634, 0.7829, 0.792], ["Sr", 0.7174, 0.5904, 0.453], ["O", 0.2179, 0.5028, 0.9561], ["O", 0.1238, 0.4511, 0.4899], ["Sr", 0.4356, 0.1567, 0.8607], ["Sr", 0.6196, 0.3734, 0.6671], ["O", 0.5726, 0.9716, 0.7359], ["O", 0.5782, 0.3806, 0.7308], ["O", 0.2836, 0.2944, 0.4118], ["O", 0.4749, 0.9875, 0.8216], ["O", 0.7992, 0.612, 0.7204], ["Sr", 0.384, 0.9076, 0.4487], ["O", 0.9662, 0.1468, 0.8362], ["Sr", 0.8103, 0.8865, 0.6225], ["Al", 0.1181, 0.1189, 0.7289], ["Sr", 0.2033, 0.2773, 0.8033], ["O", 0.7834, 0.4679, 0.9634], ["Al", 0.0517, 0.948, 0.7778], ["O", 0.659, 0.8571, 0.8559], ["O", 0.8829, 0.9214, 0.7739], ["O", 0.4253, 0.3057, 0.8086], ["Al", 0.6089, 0.1156, 0.9363], ["O", 0.4681, 0.0369, 0.5797], ["Sr", 0.2345, 0.2532, 0.6665], ["Sr", 0.3883, 0.4763, 0.7319], ["Sr", 0.0584, 0.3323, 0.5488], ["O", 0.3906, 0.5993, 0.497], ["Sr", 0.7362, 0.972, 0.4313], ["Al", 0.9114, 0.2045, 0.7935], ["Sr", 0.0959, 0.9288, 0.6643], ["O", 0.3755, 0.8853, 0.3807], ["O", 0.4294, 0.741, 0.8196], ["O", 0.0405, 0.1466, 0.6869], ["Al", 0.042, 0.5792, 0.5066], ["O", 0.8761, 0.3832, 0.3887], ["O", 0.4714, 0.476, 0.4142], ["Sr", 0.5286, 0.2011, 0.7626], ["Sr", 0.8846, 0.2355, 0.8918], ["Sr", 0.5526, 0.009, 0.516], ["Sr", 0.6372, 0.171, 0.5894], ["Sr", 0.7617, 0.4567, 0.7644], ["Sr", 0.689, 0.7882, 0.9186], ["Sr", 0.5188, 0.2507, 0.433], ["O", 0.6872, 0.1504, 0.6538], ["O", 0.797, 0.7613, 0.4097], ["O", 0.9658, 0.9745, 0.4139], ["O", 0.1365, 0.1232, 0.3901], ["Sr", 0.7848, 0.4677, 0.5829], ["O", 0.5291, 0.0319, 0.4091], ["Sr", 0.2164, 0.7766, 0.837], ["O", 0.0509, 0.5462, 0.4063], ["O", 0.5718, 0.803, 0.4657], ["O", 0.4759, 0.8047, 0.9618], ["O", 0.4666, 0.057, 0.9257], ["Sr", 0.6834, 0.9814, 0.7983], ["O", 0.0262, 0.1751, 0.505], ["O", 0.8111, 0.4326, 0.8819], ["Al", 0.4023, 0.9171, 0.9326], ["O", 0.2191, 0.5063, 0.8249], ["O", 0.5662, 0.3806, 0.5844], ["Sr", 0.6323, 0.7596, 0.7088], ["O", 0.6624, 0.1964, 0.8995], ["O", 0.4073, 0.8135, 0.5231], ["O", 0.3174, 0.6493, 0.577], ["O", 0.8737, 0.8609, 0.9837], ["Sr", 0.3826, 0.6207, 0.9232], ["O", 0.8572, 0.68, 0.8909], ["O", 0.8665, 0.8704, 0.6857], ["O", 0.7087, 0.0042, 0.9543], ["O", 0.2895, 0.0479, 0.6519], ["Sr", 0.2168, 0.2798, 0.9249], ["O", 0.0463, 0.9242, 0.8706], ["Sr", 0.2552, 0.0686, 0.5884], ["Sr", 0.8137, 0.7331, 0.538], ["O", 0.7573, 0.1814, 0.7797], ["O", 0.1654, 0.0034, 0.8084], ["Sr", 0.8969, 0.0523, 0.5415], ["O", 0.1351, 0.1279, 0.9822], ["O", 0.821, 0.4177, 0.6444], ["O", 0.9511, 0.3574, 0.7887], ["O", 0.6355, 0.6162, 0.3848], ["O", 0.9221, 0.652, 0.4815], ["Sr", 0.8356, 0.2559, 0.4713], ["Sr", 0.9062, 0.6065, 0.6622], ["Al", 0.2128, 0.4946, 0.8726], ["O", 0.7131, 0.9196, 0.5627], ["O", 0.3548, 0.4355, 0.8886], ["O", 0.8553, 0.2427, 0.5744], ["Sr", 0.0104, 0.7522, 0.4286], ["O", 0.6273, 0.6354, 0.5227], ["O", 0.1301, 0.9532, 0.7333], ["Sr", 0.5004, 0.0148, 0.6679], ["Sr", 0.9754, 0.5121, 0.9331], ["Sr", 0.3601, 0.4407, 0.6008], ["O", 0.9901, 0.2806, 0.9544], ["O", 0.3854, 0.3603, 0.984], ["O", 0.1491, 0.6991, 0.5183]]}, "definitions": "The barrier for holes is the channel's valence edge less the insulator's, and that for electrons is the insulator's conduction edge less the channel's. By our own rule, the glass's valence edge passes over one filled level for every 20 anions, which in oxides usually puts it 0.2 to 0.7 eV under the highest, and with nitrogen can put it further. Its conduction edge passes over up to as many empty levels that are spread over fewer than ten atoms.", "run_times": ["r²SCAN and HSE06 on the channel's crystal in our DFT code (8 atoms): 120 s on 16 vCPUs (Intel Xeon).", "melt, quench and vibrations of the glass with PET-MAD, 6 runs (105 atoms): 1,555 to 2,218 s each on 4 vCPUs (AMD EPYC).", "r²SCAN relaxation of the glass in our DFT code, 6 runs (105 atoms): 125 to 516 s each on 16 vCPUs (AMD EPYC, Intel Xeon).", "levels of the glass in our DFT code, once with HSE06 and twice with dielectric-dependent PBE0, 6 runs (105 atoms): 268 to 539 s each on 16 vCPUs (AMD EPYC, Intel Xeon).", "melt and quench of the insulator on the channel with PET-MAD, 10 runs (230 atoms): 908 to 1,190 s each on 16 vCPUs (AMD EPYC, Intel Xeon).", "r²SCAN relaxation of the stack in our DFT code, 10 runs (230 atoms): 244 to 304 s each on 16 vCPUs (AMD EPYC, Intel Xeon)."]}